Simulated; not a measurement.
{"formula": "Cs3Bi5Cu2S10", "space_group": "Pnnm", "property": "band gap", "method": {"name": "HSE06, without phonons or spin–orbit coupling, but for the values that name the coupling", "program": "dft", "known_error": "In our tests on 56 compounds of Tl, Pb or Bi, HSE06 without spin–orbit coupling missed the measured gap by 0.5 eV on average, and was usually too wide."}, "notes": ["The change that spin–orbit coupling makes to the gap is from HSE06 made self-consistent with it.", "In our tests on 16 gaps under 4 eV, HSE06 with the coupling was 0.2 eV narrower than measured on average, and it can be 1 eV narrower in an ionic crystal.", "Coordinates of k are in the reciprocal axes of the conventional cell.", "The remaining notes are on the crystal's structure and ground state.", "The ground state's band edges weren't searched for again with spin–orbit coupling, so its gap with that may be too wide. The ground state's two gaps alone don't show whether spin–orbit coupling has inverted the bands."], "structure": {"cell": {"a": 15.06, "b": 17.892, "c": 4.058}, "sites": [["Cs", "2a", 0, 0, 0], ["Cs", "4g", 0.4766, 0.2534, 0], ["Bi", "2c", 0, 0.5, 0], ["Bi", "4g", 0.2559, 0.608, 0], ["Bi", "4g", 0.2886, 0.9099, 0], ["Cu", "4g", 0.2192, 0.2608, 0], ["S", "4g", 0.0961, 0.3646, 0], ["S", "4g", 0.1374, 0.1513, 0], ["S", "4g", 0.2073, 0.7779, 0], ["S", "4g", 0.3216, 0.4714, 0], ["S", "4g", 0.3852, 0.0579, 0]], "relaxed_in": "r²SCAN+rVV10", "starting_structure": "a measured one from the Crystallography Open Database"}, "values": {"band_gap_eV": 1.45, "gap_type": "indirect, but nearly direct", "valence_top_at": "Γ", "conduction_bottom_at": "zone-boundary point k = (0.5, 0, 0)", "least_direct_gap_eV": 1.48, "least_direct_gap_at": "zone-boundary point k = (0.5, 0, 0)", "band_gap_with_spin_orbit_eV": 1.0, "gap_type_with_spin_orbit": "direct, or nearly so", "least_direct_gap_with_spin_orbit_eV": 1.0}, "ground_state": {"method": "r²SCAN+rVV10", "program": "dft", "energy_above_hull_meV_per_atom": 2, "band_gap_eV": 0.71, "band_gap_with_spin_orbit_eV": 0.32, "magnetic_order": "none"}, "notes_on_the_results": {"notes": ["At their nearest, the two edges' k-points lie 0.21 Å⁻¹ apart."]}, "run_times": {"this_property": ["HSE06 single point with band energies, 2 runs (40 atoms): 44 s (6 k-points, bands at 4 k-points) and 52 s (10 k-points, bands at 3 k-points) on 32 vCPUs (AMD EPYC).", "HSE06+SOC single point with band energies (40 atoms, 10 k-points, bands at 1 k-point): 4.7 min on 32 vCPUs (AMD EPYC).", "Together these used 3.3 vCPU-hours."]}}